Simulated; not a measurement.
{"formula": "Er3Cu4Ge4", "space_group": "Immm", "property": "orbital make-up of the electronic states", "method": {"name": "r²SCAN, with Löwdin's projections of the states", "program": "our DFT code", "known_error": "In our tests on 61 crystals, our DFT code and VASP agreed within 0.05 eV on a centre and 1 point on a share nine times in ten, but another choice of orbitals often changes a share by 10 to 60% of itself, and typically moves a centre by 0.1 eV, or by 0.3 for an early metal's d and 0.7 for a metal's p."}, "notes": ["Our DFT code projects the states on free atoms' orbitals, made orthogonal by Löwdin's method, and our own script averages over energy, so counts and shares are approximate.", "A shell's centre is the mean energy of the middle 80% of its filled states, over all its element's atoms, and its marks are the means around their 10% and 90% points. Its count includes its share of the bonds, so a formally empty shell has one too.", "Energies are from the Fermi level, and states are counted down to −12 eV, or −17 for Er 5d, Ge 4s and Ge 4p. A shell may have gaps between its marks, so its centre is a mean and needn't be a level. Weight in a distant band can pull a mark far out, and the centre too.", "Densities of states are of both spins, and are converged to about 5%, except beside narrow peaks and in dips. Those at the Fermi level are averaged over about 0.1 eV, so beside a steep edge they take in its tail.", "The rest of the states lies in shells that aren't named, such as most elements' outer s, or in no orbital, as between the atoms. Most metals' empty p shells aren't projected on, so their neighbours' counts and shares take in part of that weight.", "The d shell of Er is wide enough to take in part of the neighbours' states, so its weight in the filled states and at the Fermi level can be too high.", "The remaining notes are on the crystal's structure and ground state.", "Er is calculated as trivalent, with its 4f electrons held in the core, so their moment and levels are left out. Its PAW file is pslibrary's, regenerated with an added f projector that was set by agreement with VASP."], "structure": {"cell": {"a": 4.14, "b": 6.584, "c": 13.741}, "sites": [["Er", "2a", 0, 0, 0], ["Er", "4j", 0.5, 0, 0.3699], ["Cu", "8l", 0, 0.3101, 0.3307], ["Ge", "4h", 0, 0.1917, 0.5], ["Ge", "4i", 0, 0, 0.2168]], "relaxed_in": "r²SCAN", "starting_structure": "a measured one from the Crystallography Open Database"}, "values": {"filled_shells": {"Er 5d": {"electrons_per_atom": 2.3, "centre_eV": -2.9, "lower_mark_eV": -8.2, "upper_mark_eV": -0.6}, "Cu 3d": {"electrons_per_atom": 9.7, "centre_eV": -3.4, "lower_mark_eV": -4.4, "upper_mark_eV": -2.3}, "Ge 4s": {"electrons_per_atom": 1.4, "centre_eV": -9.1, "lower_mark_eV": -10.6, "upper_mark_eV": -4.4}, "Ge 4p": {"electrons_per_atom": 3.3, "centre_eV": -3.07, "lower_mark_eV": -5.8, "upper_mark_eV": -0.9}}, "states_at_the_fermi_level_per_eV_per_atom": 0.19, "mean_states_per_eV_per_atom_in_ranges_from_the_fermi_level": {"−1.5 to 0 eV": 0.47, "−0.3 to 0 eV": 0.25, "0 to 0.3 eV": 0.15, "0 to 1.5 eV": 0.22}, "shares_at_the_fermi_level_percent": {"Er 5d": 44, "Ge 4p": 32, "Cu 3d": 16, "Ge 4s": 2, "the rest": 6}, "states_at_the_fermi_level_per_eV_per_atom_of_its_element": {"Er 5d": 0.3, "Cu 3d": 0.08, "Ge 4s": 0.011, "Ge 4p": 0.16}}, "ground_state": {"method": "r²SCAN", "program": "our DFT code", "energy_above_hull_meV_per_atom": 0, "magnetic_order_without_4f_moments": "none"}, "notes_on_the_results": {"notes": ["Within 1.5 eV of the Fermi level the density of states, per eV and atom and averaged over about 0.1 eV, is highest (0.75) at the lower end of that range. Within 1.5 eV of the Fermi level it is lowest (0.15) at +0.20 eV."]}, "run_times": {"this_property": ["Our DFT code, r²SCAN single point with density of states (11 atoms, 9×9×9 k-mesh, 17×17×17 k-mesh for the density of states): 72 s on 16 vCPUs (AMD EPYC)."]}}